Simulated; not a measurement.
{"formula": "LaPd2Ag", "space_group": "R-3m", "property": "electric field gradients and quadrupole couplings", "method": {"name": "r²SCAN", "program": "our DFT code", "known_error": "In our tests on 74 crystals, 83 quadrupole couplings of various elements lay typically 10% from the measured ones, and within 25% four times in five, though small ones can be far off."}, "notes": ["The gradients are for atoms at rest. Vzz is the tensor's principal value of largest size. A coupling is the size of eQVzz/h, for the isotope's tabulated quadrupole moment Q (Stone, IAEA, INDC(NDS)-0833, 2021).", "The gradient at Pd is what is left of large parts that cancel. In our repeats of gradients over 0.3 × 10²¹ V/m² that passed our other checks, our DFT code's and VASP's sizes differed by over a quarter at 3 of 36 sites of Pd and 12 of 55 of Pt."], "caution": "Some of these results are doubtful; see the notes after them.", "structure": {"cell": {"a": 4.612, "c": 13.927}, "sites": [["La", "3a", 0, 0, 0], ["Pd", "6c", 0, 0, 0.2107], ["Ag", "3b", 0, 0, 0.5]], "relaxed_in": "r²SCAN", "starting_structure": "a calculated one from the Alexandria database"}, "values": {"sites": {"La": {"Vzz_1e21_V_per_m2": -10.2, "asymmetry": 0.0, "Vzz_axis": "along c (towards a neighbouring Pd)", "isotope": "139La", "quadrupole_coupling_size_MHz": 50.6, "highest_NQR_line_MHz": 10.8}, "Pd": {"Vzz_1e21_V_per_m2": 11.4, "asymmetry": 0.0, "isotope": "105Pd", "quadrupole_coupling_size_MHz": 183, "highest_NQR_line_MHz": 54.8}, "Ag": {"Vzz_1e21_V_per_m2": 10.9, "asymmetry": 0.0}}}, "ground_state": {"method": "r²SCAN", "program": "our DFT code", "energy_above_hull_meV_per_atom": 74, "magnetic_order": "none"}, "notes_on_the_results": {"notes": ["At Pd and Ag, a coarser mesh of k-points may change the gradient by up to a quarter, or by 0.04 × 10²¹ V/m² where it is small."]}, "run_times": {"this_property": ["Our DFT code, r²SCAN single point with electric field gradients, 2 runs (4 atoms): 16 s (5,488 k-points) and 53 s (12,096 k-points) on 16 vCPUs (Intel Xeon)."]}}